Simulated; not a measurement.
{"formula": "Os2AsP3", "space_group": "Pm", "property": "refractive index and optical absorption", "method": {"name": "r²SCAN by independent particles, moved to HSE06's gap, without excitons, local fields, phonons or spin–orbit coupling", "program": "dft", "known_error": "In our tests on 54 crystals with direct gaps over 1.2 eV, it missed the refractive index measured below the gap by 3% on average, while Abbe numbers were about a quarter too high, and absorption near the edge was often only half the measured."}, "notes": ["If p, d or f levels of Os form a band edge, spin–orbit coupling mixes them, which can brighten a weak or forbidden transition, though not one that parity forbids, and can shrink the spread between polarisations.", "The onsets share the error of HSE06's gap. In our tests on 13 compounds of Ru, Rh or Os without moments, to which it gave under 2.3 eV, HSE06's gap was always wider than the measured one, by 0.35 eV on average.", "Coordinates of k are in the reciprocal axes of the conventional cell.", "The remaining notes are on the crystal's structure and ground state.", "With spin–orbit coupling a gap in r²SCAN is usually too narrow, so it needn't be nearer the real one than the gap without."], "caution": "Some of these results are doubtful; see the notes after them.", "structure": {"cell": {"a": 5.183, "b": 2.967, "c": 5.987, "beta": 90.88}, "sites": [["Os", "1a", 0, 0, 0], ["Os", "1b", 0.484, 0.5, 0.5133], ["As", "1a", 0.8343, 0, 0.3805], ["P", "1a", 0.1685, 0, 0.6429], ["P", "1b", 0.3313, 0.5, 0.1354], ["P", "1b", 0.6594, 0.5, 0.8814]], "relaxed_in": "r²SCAN", "starting_structure": "a calculated one from the Open Quantum Materials Database"}, "values": {"refractive_index_at_long_wavelengths": 3.86, "electronic_permittivity": 14.9, "refractive_index_at_589_nm": 4.5, "refractive_index_at_589_nm_by_polarisation": {"along b": 4.16, "at 34° from c": 4.62, "at 35° from a": 4.7}, "birefringence_at_long_wavelengths": 0.403, "birefringence_at_589_nm": 0.536, "abbe_number": null, "onset_of_direct_absorption_at_1_per_μm_eV": 1.72, "onset_above_band_gap_eV": 0.43, "onset_of_direct_absorption_at_10_per_μm_eV": 2.18, "direct_absorption_at_589_nm_per_μm": 7.9, "efficiency_of_an_ideal_solar_cell_0.5_μm_thick_by_direct_absorption_percent": 19.6}, "ground_state": {"method": "r²SCAN", "program": "dft", "energy_above_hull_meV_per_atom": 13, "magnetic_order": "none"}, "notes_on_the_results": {"notes": ["Every transition is moved up by 0.54 eV, which makes the least direct gap 1.71 eV, as in HSE06. The band gap in HSE06 is 1.28 eV, and without phonons nothing is absorbed between the two.", "The transition across r²SCAN's least direct gap, at a point near k = (0.05, 0.2, −0.25), is weak: its Kane energy 2|p|²/m is 0.52 eV, as a mean over polarisations. The first transition at that point whose mean Kane energy is 1 eV or more lies 2.06 eV higher.", "Some polarisation reaches 1 per μm at 1.71 eV, and at 2.10 eV all of them do, a spread of 0.38 eV. The first polarisation lies at 3° from c and the last at 3° from a, 83° apart.", "Up to 9 eV, the mean ε₂, smoothed by 0.1 eV, has a peak of 25 at 5.4 eV.", "Light of 589 nm lies above the direct gap, so the index there is the real part of a complex one, which we haven't tested and which can change fast with the wavelength. The mean index doesn't rise from 656 nm to 486, where it is 4.52 and 4.34, so it has no Abbe number.", "Sunlight (AM1.5G) offers 36.2 mA/cm² above the band gap of 1.28 eV, of which a film 500 nm thick on a mirror, with no reflection at its front, absorbs 21.8 by direct transitions. With only the radiative loss of a perfect absorber with that gap, a film's efficiency would be 19.6%. With so indirect a gap a real film also absorbs with a phonon's help, as silicon does, and could be far more efficient.", "Spin–orbit coupling, which is left out, narrows the least direct gap by 0.12 eV, and may move the onsets by as much.", "The remaining notes are on the crystal's structure and ground state.", "At its size, the gap in r²SCAN is typically 20 to 40% too narrow, by our tests, and can be under half the real one."]}, "run_times": {"this_property": ["HSE06 single point with band energies (6 atoms, 180 k-points, bands at 11 k-points): 21 s on 16 vCPUs (Intel Xeon).", "r²SCAN single point with independent-particle optics (6 atoms, 336 k-points, 84-point k-mesh for the optics, 61 bands, k·p interpolation between the k-points): 65 s on 4 vCPUs (Intel Xeon).", "r²SCAN single point with independent-particle optics (6 atoms, 336 k-points, 1 k-point for the optics, 19 empty bands): 51 s on 4 vCPUs (Intel Xeon).", "Together these used 13 vCPU-minutes."]}}